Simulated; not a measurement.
{"formula": "CsEuAsS3", "space_group": "P2_1/c", "property": "relaxed structure and formation energy", "method": {"name": "r²SCAN+rVV10", "program": "dft", "known_error": "On compounds with a large volume per atom in our tests, it missed measured formation enthalpies by 0.06 eV per atom and volumes by 1.7% on average. Its competing phases and elements may have used any of our builds. Put on one zero, their energies agreed within 0.13 meV per atom in nine of ten, but about one magnetic run in fifty ended in another state."}, "notes": ["The hull is built from a list of measured and predicted phases of these elements, in the same method. Most of those were relaxed by a learned potential and then loosely by DFT, which in a few left the potential's cell as it was.", "A label such as S1 counts that element's sites, in the structure's order.", "Our list of phases has no other structure of this formula, so none was compared.", "r²SCAN can make the volume of a compound of divalent Eu 5% too small.", "r²SCAN+rVV10 can choose the wrong magnetic order, or give one to a crystal that really has none."], "caution": "Some of these results are doubtful; see the notes after them.", "values": {"formation_energy_eV_per_atom": -1.383, "energy_above_hull_meV_per_atom": 12, "cohesive_energy_eV_per_atom": 3.96, "band_gap_eV": 0.45, "gap_is_direct": false, "least_direct_gap_eV": 0.47, "density_g_per_cm3": 4.54, "volume_Å3_per_atom": 27.79, "magnetic_order": "ferromagnetic", "kind_of_order_is_decided_in_this_method": false, "net_moment_μB_per_formula_unit": 7.0, "dimensions_of_bonding": 3, "is_polar": false, "nearest_neighbours_Å": {"As–S": 2.24, "Eu–S": 2.93, "Cs–S": 3.48}, "neighbours": {"Cs": "8 S at 3.48 to 3.75 Å and 2 As at 3.75 and 3.79 Å [1 more As at 4.09 Å]", "Eu": "8 S at 2.93 to 3.65 Å and 3 As (2 at 3.56 and 1 at 3.66 Å) [1 more As at 3.98 Å]", "As": "3 S (2 at 2.24 and 1 at 2.29 Å), 3 Eu (2 at 3.56 and 1 at 3.66 Å) and 2 Cs at 3.75 and 3.79 Å", "S1": "1 As at 2.24 Å, 2 Eu at 2.93 and 3.65 Å and 4 Cs at 3.58 to 3.75 Å", "S2": "1 As at 2.24 Å, 2 Eu at 2.97 and 2.98 Å and 3 Cs (1 at 3.48, 1 at 3.50 and 1 at 3.63 Å)", "S3": "1 As at 2.29 Å, 4 Eu (2 at 3.03, 1 at 3.05 and 1 at 3.42 Å) and 1 Cs at 3.49 Å"}, "shortest_distances_of_other_pairs_Å": {"Eu–Eu": 3.85}, "lowest_mixture_of_other_formulas": [{"formula": "Eu3S4", "space_group": "I-43d", "share_of_atoms": 0.389, "formation_energy_eV_per_atom": -2.247, "structure_is_from": "the Materials Project"}, {"formula": "CsAsS2", "space_group": "P2_1/c", "share_of_atoms": 0.333, "formation_energy_eV_per_atom": -0.822, "structure_is_by_analogy": true}, {"formula": "Cs3AsS4", "space_group": "Pnma", "share_of_atoms": 0.222, "formation_energy_eV_per_atom": -1.112, "structure_is_from": "Alexandria"}, {"formula": "As", "share_of_atoms": 0.056}], "energy_above_that_mixture_meV_per_atom": 12}, "measured": ["Measured at 100 K: a = 9.395 Å, b = 8.441 Å, c = 8.770 Å and β = 105.12° (Bera and Kanatzidis, Inorganic Chemistry, 2008; COD 4306096). The relaxed volume is 0.7% smaller. In the measured cell, the relaxed fractional coordinates put every atom within 0.09 Å of its measured place.", "Measured: band gap 2.0 eV.", "Measured: volume 27.98 Å³/atom (100 K, diffraction)."], "structure": {"cell": {"a": 9.391, "b": 8.35, "c": 8.78, "beta": 104.39}, "sites": [["Cs", "4e", 0.0907, 0.0735, 0.2234], ["Eu", "4e", 0.4388, 0.7199, 0.464], ["As", "4e", 0.2868, 0.0481, 0.6508], ["S", "4e", 0.1819, 0.6893, 0.0771], ["S", "4e", 0.2657, 0.0805, 0.898], ["S", "4e", 0.4697, 0.0219, 0.2845]], "relaxed_in": "r²SCAN+rVV10", "before_relaxation": {"source": "a measured one from the Crystallography Open Database", "space_group": "P2_1/c", "cell": {"a": 9.395, "b": 8.441, "c": 8.77, "beta": 105.12}, "sites": [["Cs", "4e", 0.0936, 0.0724, 0.2229], ["Eu", "4e", 0.4339, 0.7177, 0.4669], ["As", "4e", 0.282, 0.0477, 0.6513], ["S", "4e", 0.1801, 0.6887, 0.0857], ["S", "4e", 0.2613, 0.0849, 0.8958], ["S", "4e", 0.4752, 0.016, 0.2832]]}}, "notes_on_the_results": {"notes": ["DFT reaches this structure both by itself and after a learned potential has taken the relaxation's first steps. No distortion of lower symmetry was looked for, except any that an order of spins or orbitals brings, so the crystal may be unstable against one.", "The lowest orders that were compared lie within 1 meV per magnetic atom of each other, so in this method the crystal would order only below about 10 K, if at all, unless other pairs of spins couple more strongly.", "Through its 8 S, Eu shares faces with 3 Eu and 1 As, edges with 1 Eu and 2 As, and corners with 4 Eu and 1 As. Through its 3 S, As shares a face with 1 Eu, edges with 2 Eu, and a corner with 1 Eu. That count leaves out Cs.", "The formation energy is relative to bcc Cs, distorted bcc Eu (antiferromagnetic in r²SCAN+rVV10), grey As and orthorhombic S₈.", "The relaxed crystal is itself among the listed phases, one from the Materials Project, and the Materials Project or the COD lists a sample in its space group.", "The magnetic order is undecided, since the lowest states are too close to rank with confidence.", "The band gap is indirect, from Γ to a point near k = (0.5, 0.3, 0). Both edges of the gap belong to the majority spin. The least direct gap within one spin lies at a point near k = (0.39, 0.23, 0.14). r²SCAN puts europium's filled 4f states too high, so the real gap may be much wider than r²SCAN's. Here k is in the reciprocal axes of the conventional cell."]}, "run_times": {"relaxation_and_ground_state": ["The learned potential PET-OMat, first guess at the structure, which DFT may not use (24 atoms): 10 s on 4 vCPUs (AMD EPYC).", "r²SCAN+rVV10 single point, 22 runs (spin-polarised): from 11 s (24 atoms, 18 k-points) to 86 s (24 atoms, 60 k-points) on 16 vCPUs (AMD EPYC), summing to 12 min.", "r²SCAN+rVV10 relaxation, 2 runs (24 atoms, spin-polarised): 33 s (18 k-points, 5 steps) and 63 s (30 k-points, 7 steps) on 16 vCPUs (AMD EPYC).", "r²SCAN+rVV10 single point with band energies, 3 runs (24 atoms, 60 k-points, spin-polarised): from 36 s (bands at 15 k-points) to 1.7 min (bands at 86 k-points) on 16 vCPUs (AMD EPYC), summing to 3.2 min.", "Together these used 4.5 vCPU-hours."]}}